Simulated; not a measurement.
{"formula": "Ca6RhAu5", "space_group": "Immm", "property": "Bader charges", "method": {"name": "r²SCAN, with Bader's analysis of the density", "program": "our DFT code", "known_error": "In our tests on over 100 crystals, our DFT code's and VASP's mean charges of an element differed by 0.01 e in the median, and by about 0.3 e at most, in perchlorates, where our DFT code's match a calculation with all the electrons."}, "notes": ["Sites are numbered by element in the order of the structure's list, and are given only where an element's atoms differ by 0.05 e or more.", "A Bader charge is not an oxidation state: in a salt it's usually smaller, and in an alloy it also counts how the atoms share the space.", "Our own script averages the atoms' charges, and gives any maximum of the density on a bond between two like atoms of a non-metal or metalloid to those atoms.", "Electrons between the atoms, as in an electride, count as an atom's unless the density has a maximum there.", "The values leave out spin–orbit coupling."], "values": {"mean_charges_e": {"Ca": 1.37, "Rh": -1.52, "Au": -1.34}, "charges_of_unlike_sites_e": {"Au1": -1.31, "Au2": -1.38, "Au3": -1.31}, "mean_basin_volumes_Å3": {"Ca": 13.6, "Rh": 30.8, "Au": 32.3}}, "structure": {"cell": {"a": 5.035, "b": 7.207, "c": 15.08}, "sites": [["Ca", "4g", 0, 0.2405, 0], ["Ca", "8l", 0, 0.2551, 0.337], ["Rh", "2b", 0, 0.5, 0.5], ["Au", "2c", 0.5, 0.5, 0], ["Au", "4i", 0, 0, 0.1663], ["Au", "4j", 0.5, 0, 0.3335]], "relaxed_in": "r²SCAN", "starting_structure": "a calculated one from the Alexandria database"}, "ground_state": {"method": "r²SCAN", "program": "our DFT code", "energy_above_hull_meV_per_atom": 45, "magnetic_order": "none"}, "run_times": {"this_property": ["Our DFT code, r²SCAN single point with Bader charges (12 atoms, 320 k-points): 14 s on 16 vCPUs (AMD EPYC)."]}}